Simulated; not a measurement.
{"formula": "Cu2ZrSeS2", "space_group": "C2/m", "property": "refractive index and optical absorption", "method": {"name": "r²SCAN by independent particles, moved to HSE06's gap, without excitons, local fields, phonons or spin–orbit coupling", "program": "dft", "known_error": "In our tests on 54 crystals with direct gaps over 1.2 eV, it missed the refractive index measured below the gap by 3% on average, while Abbe numbers were about a quarter too high, and absorption near the edge was often only half the measured."}, "notes": ["The onsets share the error of HSE06's gap. In our tests on nine compounds of Cu with an early transition metal, HSE06 was usually too wide, by 0.3 eV on average, and in two such oxides of Ag it was within 0.25.", "Coordinates of k are in the reciprocal axes of the conventional cell.", "The remaining notes are on the crystal's structure and ground state.", "r²SCAN puts Cu's and Ag's filled d levels too high, so such a compound's gap is typically 0.6 to 1.1 eV too narrow, and can close."], "caution": "Some of these results are doubtful; see the notes after them.", "values": {"refractive_index_at_long_wavelengths": 3.05, "electronic_permittivity": 9.28, "refractive_index_at_589_nm": 3.63, "refractive_index_at_589_nm_by_polarisation": {"at 5° from a": 3.55, "along b": 3.65, "nearly perpendicular to the ab plane": 3.68}, "birefringence_at_long_wavelengths": 0.073, "birefringence_at_589_nm": 0.129, "abbe_number": null, "onset_of_direct_absorption_at_1_per_μm_eV": 1.55, "onset_above_band_gap_eV": 0.52, "onset_of_direct_absorption_at_10_per_μm_eV": 2.21, "direct_absorption_at_589_nm_per_μm": 8.3, "efficiency_of_an_ideal_solar_cell_0.5_μm_thick_by_direct_absorption_percent": 20.1}, "structure": {"cell": {"a": 18.553, "b": 3.791, "c": 6.609, "beta": 94.97}, "sites": [["Cu", "4i", 0.0413, 0, 0.168], ["Cu", "4i", 0.2921, 0, 0.5464], ["Zr", "4i", 0.3501, 0, 0.9563], ["Se", "4i", 0.4194, 0, 0.6313], ["S", "4i", 0.0862, 0, 0.8512], ["S", "4i", 0.2432, 0, 0.2207]], "relaxed_in": "r²SCAN", "starting_structure": "a calculated one from the Open Quantum Materials Database"}, "ground_state": {"method": "r²SCAN", "program": "dft", "energy_above_hull_meV_per_atom": 6, "magnetic_order": "none"}, "notes_on_the_results": {"notes": ["Every transition is moved up by 0.65 eV, which makes the least direct gap 1.18 eV, as in HSE06. The band gap in HSE06 is 1.03 eV, and without phonons nothing is absorbed between the two.", "The transition across r²SCAN's least direct gap, at the zone-boundary point k = (0, 0, 0.5), is forbidden or nearly so: its Kane energy 2|p|²/m is under 0.01 eV. The first transition at that point whose mean Kane energy is 1 eV or more lies 1.41 eV higher.", "Direct absorption that is under 1 per μm, but can still matter in a thick piece, begins at the least direct gap of 1.18 eV.", "Some polarisation reaches 1 per μm at 1.39 eV, and at 1.68 eV all of them do, a spread of 0.28 eV. The first polarisation lies along b and the last at 19° from c, 90° apart.", "Up to 8 eV, the mean ε₂, smoothed by 0.1 eV, has peaks of 12 at 3.1 eV and 7.6 at 6.3 eV.", "Light of 589 nm lies above the direct gap, so the index there is the real part of a complex one, which we haven't tested and which can change fast with the wavelength. The mean index rises by 0.3011 from 656 to 486 nm, for an Abbe number of 8.7, which doesn't count, since the crystal absorbs at or near those wavelengths.", "Sunlight (AM1.5G) offers 46.7 mA/cm² above the band gap of 1.03 eV, of which a film 500 nm thick on a mirror, with no reflection at its front, absorbs 30.1 by direct transitions. With only the radiative loss of a perfect absorber with that gap, a film's efficiency would be 20.1%. That is as uncertain as the absorption near the edge.", "The shift exceeds the gap that it corrects, so the strength of the absorption near the edge is uncertain."]}, "run_times": {"this_property": ["HSE06 single point with band energies (12 atoms, 80 k-points, bands at 4 k-points): 33 s on 16 vCPUs (AMD EPYC).", "r²SCAN single point with independent-particle optics (12 atoms, 144 k-points, 72-point k-mesh for the optics, 134 bands, k·p interpolation between the k-points): 46 s on 4 vCPUs (AMD EPYC).", "r²SCAN single point with independent-particle optics (12 atoms, 144 k-points, 1 k-point for the optics, 28 empty bands): 39 s on 4 vCPUs (AMD EPYC).", "Together these used 14 vCPU-minutes."]}}